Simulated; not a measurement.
{"material": "perovskite SrTiO₃ with 1 Ba for Sr in 8 formula units, stress-free", "wanted": "its permittivity, soft modes and gap, as a capacitor's dielectric", "series": ["perovskite SrTiO₃ with n times 1 Ba for Sr, in the lowest arrangement found, stress-free: the share changes", "perovskite SrTiO₃ with n times 1 Ba for Sr, with its cations in a quasi-random order, stress-free: the share changes", "perovskite SrTiO₃ with 1 M for Sr in 8 formula units, stress-free: M changes"], "method": "Plane-wave PAW DFT in VASP 6.6.1 (a patched build, r10), at 0 K and without spin, in a neutral periodic cell, Sr₇BaTi₈O₂₄. It has a cutoff of 600 eV, mostly the GW potentials, a correction for Pulay stress, and 8 k-points, moved a quarter of a step off Γ. The learned potential PET-MAD searched for distortions from 34 shaken starts, and PBEsol relaxed its lowest minimum. Each functional relaxed the atoms and the lattice itself, and went on downhill wherever a vibration at Γ was unstable, alone or with a strain, whose stiffness was taken from the learned potential. So only distortions with this cell's period were tried. Force constants are by central differences: along all 117 directions in PBEsol, and along the soft and polar ones (18 in r²SCAN+rVV10 and 22 in the LDA) in the others, with PBEsol's between the rest. Optical permittivities and Born charges are by perturbation theory, which VASP doesn't have for meta-GGAs. So each permittivity that is labelled r²SCAN+rVV10 has that functional's structure and forces, but PBEsol's optical part and Born charges on that structure. For fields of 1 MV/cm, the atoms are relaxed at fixed strain under the field's forces on their zero-field Born charges, with the symmetry that the field leaves. Gaps are on a finer mesh through Γ. A hybrid's is for the r²SCAN+rVV10 structure, as PBEsol's gap there plus the hybrid's change from it on a coarse mesh. The dielectric-dependent hybrid is PBE0 with its share of exact exchange set to 1 over PBEsol's mean optical permittivity there.", "definitions": "Permittivities are relative and at fixed strain, for one domain with classical ions at 0 K, and have no part from moving walls, hopping defects or carriers. a, b and c are the conventional axes of the ideal perovskite structure, as this cell deforms them. Where it shears them, values along a, b and c are along the three perpendicular directions that lie nearest to them. A mean is a third of the trace. A numerical range is for every force constant being 0.1 eV/Å² stiffer or softer, and a permittivity is given as over a value where a direction that carries a dipole is too flat to resolve. The permittivity between two fields is the change in electric displacement over the change in field, each applied to the relaxed cell. An axis's soft mode is the lowest transverse vibration that gives at least a tenth of the ions' permittivity along it, or else the one that gives most. Where several give about a tenth, a slight change in the forces can change which that is. A negative frequency is an imaginary one. A polar distortion is one that allows a polarisation which the ions on their ideal sites wouldn't, and may be only a dopant's off-centring. Shifts are from the nearest ideal sites, less the anions' mean shift. Their polarisation has no part from the electrons, and includes that of the atoms that move around a dopant or vacancy, which isn't ferroelectricity. Space groups hold within 0.012 Å, and coordinations are Hoppe's effective ones. A cell's framework is the bonds of the cations on Ti's sites, up to 1.3 times each one's mean length. The cell counts as its phase while it keeps most of the ideal framework's bonds, gains few others, and keeps roughly its shape, so it may be tilted, distorted, or rebuilt around a dopant.", "known_errors": ["Against measurements, where the first method is judged by marks that were set beforehand. In these checks alone, a cell with any polar distortion counts as having a 1/ε of 0, since none of the measured crystals is ferroelectric.", "1/ε of titanates and KTaO₃ at room temperature, in r²SCAN+rVV10, PBEsol and the LDA: 5 values are off by a mean 46%, 61% and 32%, or with signs −43%, −61% and −12% (mark 20%). That misses. Scored again afterwards, with each polar cell's own permittivity: 5 values are off by a mean 36%, 42% and 32%, or with signs −33%, −41% and −12%.", "1/ε of rutile, titanates and BaZrO₃ under 50 K, in r²SCAN+rVV10, PBEsol and the LDA: 6 values are off by a mean 32%, 49% and 31%, or with signs −27%, −49% and −2.7% (mark 20%). That misses.", "1/ε between undoped oxides or their axes, in r²SCAN+rVV10, PBEsol and the LDA: 20 changes are off by 23%, 24% and 26% of their mean size (mark 50%); the sign is right in 20, 20 and 20 of 20 (mark 80%). That passes. Scored again afterwards, with each polar cell's own permittivity: 20 changes are off by 24%, 26% and 26% of their mean size; the sign is right in 20, 19 and 20 of 20.", "1/ε with doping or alloying, in rutile, perovskites and MgO, where Al in rutile has only a sign, in r²SCAN+rVV10, PBEsol and the LDA: 7 changes are off by 132%, 122% and 136% of their mean size (mark 50%); the sign is right in 8, 5 and 7 of 10 (mark 80%). That misses. Scored again afterwards, with each polar cell's own permittivity: 7 changes are off by 62%, 72% and 63% of their mean size; the sign is right in 8, 6 and 7 of 10.", "Whether a crystal, alloy or strained film is ferroelectric when cold, in r²SCAN+rVV10, PBEsol and the LDA: it's right in 17, 15 and 17 of 19 (mark 80%). That passes.", "SrTiO₃'s permittivity between ±1 MV/cm at room temperature, from a fit that is probably extrapolated, and which of two directions in rutile a field lowers more, in r²SCAN+rVV10, PBEsol and the LDA: 1 value is off by 39%, 54% and 17%, or with signs 39%, 54% and 17% (mark 30%); the sign is right in 1, 1 and 1 of 1 (mark 100%). That misses.", "Undoped oxides' soft modes at room temperature, in r²SCAN+rVV10, PBEsol and the LDA: 11 values are off by a mean 17%, 27% and 15%, or with signs −14%, −27% and −9% (mark 15%). That misses.", "Undoped oxides' lattice constants at room temperature, in r²SCAN+rVV10, PBEsol and the LDA: 12 values are off by a mean 0.2%, 0.3% and 1.2%, or with signs −0.2%, −0.3% and −1.2% (mark 0.5%). That passes.", "Undoped oxides' optical permittivity, which for the first method is PBEsol's on its structure, in r²SCAN+rVV10, PBEsol and the LDA: 7 values are off by a mean 15%, 16% and 15%, or with signs 15%, 16% and 15% (mark 10%). That misses.", "Undoped oxides' gaps, mostly optical ones, in HSE06, the dielectric-dependent hybrid, r²SCAN+rVV10, PBEsol and the LDA: 18 values are off by a mean 8%, 6%, 29%, 42% and 40%, or with signs −2.6%, 3.0%, −29%, −42% and −40% (mark 10%); 11 changes are off by 38%, 20%, 38%, 48% and 43% of their mean size (mark 50%); the sign is right in 10, 11, 10, 9 and 10 of 11 (mark 80%). That passes.", "Undoped SrTiO₃ is slightly ferroelectric here in r²SCAN+rVV10 and PBEsol, but not in the LDA, so a change that undoes this can raise its permittivity. The real crystal isn't polar even when cold, because of its ions' quantum motion, which is left out here.", "A ferroelectric cell's permittivity is that of one frozen domain. So a dopant or strain that makes it more polar can lower it here, and yet raise it at room temperature, by bringing the Curie point nearer. No such permittivity has a check against measurements.", "A finer k-mesh moved a soft mode's force constant by up to 0.1 eV/Å² in rutile, anatase and SrTiO₃, which is about 3% of a permittivity of 100, and 30% of one of 1,000. Equivalent axes can differ by as much. Four cases were repeated whole on finer meshes, which moved their gaps by under 1%.", "In the first 63 repeats in Quantum ESPRESSO, with other potentials, PBEsol's 1/ε differed by a median 3%. Soft crystals differed more: KTaO₃'s permittivity was about 330 here and 2,500 there, and BaO's 109 and 75.", "A doped cell is one arrangement, and not an average over them. So the arrangement, and the cell's shape, can decide the sign of a change, and of a trend with the share.", "The learned potential slightly favours polar forms. Of the first 135 cells that were searched again from another seed, two ended lower, by 1 and 4 meV per formula unit. "], "doubts": ["Some of these results are doubtful; see the notes after them."], "static_permittivity_along_a_b_c": {"r²SCAN+rVV10": [331, 331, 331], "PBEsol": [231, 231, 231], "LDA": [1310, 1260, 1140]}, "mean_static_permittivity": {"r²SCAN+rVV10": 331, "PBEsol": 231, "LDA": 1240}, "principal_static_permittivities": {"r²SCAN+rVV10": [181, 406, 406], "PBEsol": [125, 285, 285], "LDA": [970, 1300, 1440]}, "optical_permittivity_along_a_b_c": {"PBEsol on the r²SCAN+rVV10 structure": [6.24, 6.24, 6.24], "PBEsol": [6.16, 6.16, 6.16], "LDA": [6.36, 6.39, 6.35]}, "along c (the most polarisable axis in PBEsol)": {"static_permittivity's_numerical_range": {"r²SCAN+rVV10": [291, 385], "PBEsol": [194, "no upper bound"], "LDA": [770, "no upper bound"]}, "permittivity_between_fields_of_±1_MV_per_cm": {"r²SCAN+rVV10": 253, "PBEsol": 269, "LDA": 226}, "polarisation_gained_in_each_field_uC_per_cm2": {"r²SCAN+rVV10": [33.19, 11.41], "PBEsol": [37.39, 10.0], "LDA": [15.1, 24.74]}, "energy_stored_in_each_field_J_per_cm3": {"r²SCAN+rVV10": [4.8, 4.48], "PBEsol": [3.92, 4.18], "LDA": [5.04, 5.21]}}, "soft_mode_along_a_b_c_per_cm": {"r²SCAN+rVV10": [77, 77, 77], "PBEsol": [28, 28, 28], "LDA": [43, 30, 30]}, "its_share_of_the_ions'_permittivity": {"r²SCAN+rVV10": [0.78, 0.78, 0.78], "PBEsol": [0.15, 0.15, 0.15], "LDA": [0.87, 0.3, 0.19]}, "the_cell's_lowest_and_highest_optical_vibration_per_cm": {"PBEsol": [28, 820]}, "gap_eV": {"r²SCAN+rVV10": 2.36, "PBEsol": 2.06, "LDA": 1.91, "HSE06": 3.47, "dielectric-dependent hybrid": 3.39}, "dielectric-dependent_hybrid's_share_of_exact_exchange": 0.16, "space_group": {"r²SCAN+rVV10": "R3m, with a polar distortion", "PBEsol": "R3, with a polar distortion", "LDA": "P1, with a polar distortion"}, "a_b_c_A": {"r²SCAN+rVV10": [3.911, 3.911, 3.911], "PBEsol": [3.905, 3.905, 3.905], "LDA": [3.861, 3.875, 3.862]}, "angles_deg": {"r²SCAN+rVV10": [90.0, 90.0, 90.0], "PBEsol": [90.0, 90.0, 90.0], "LDA": [90.0, 90.0, 90.0]}, "volume_per_formula_unit_A3": {"r²SCAN+rVV10": 59.82, "PBEsol": 59.57, "LDA": 57.79}, "mean_polar_shift_of_Ti_along_a_b_c_A": {"r²SCAN+rVV10": [-0.045, 0.045, -0.045], "PBEsol": [-0.057, 0.057, -0.057], "LDA": [-0.014, -0.012, 0.019]}, "polarisation_of_the_ions'_shifts_by_formal_charges_uC_per_cm2": {"r²SCAN+rVV10": 11.5, "PBEsol": 14.9, "LDA": 4.1}, "mean_angle_at_the_anions_that_join_octahedra_deg": {"r²SCAN+rVV10": 176.3, "PBEsol": 173.0, "LDA": 173.8}, "saddles_that_it_left": {"LDA": ["R3, with a vibration of 6i per cm, for a gain of 0.34 meV per formula unit"]}, "what_explains_them_in_r²SCAN+rVV10": {"by_element": {"Sr": {"mean_bond_A": 2.758, "shortest_bond_A": 2.689, "coordination": 11.9, "largest_shift_A": 0.06, "mean_PBEsol_born_charge_along_a_b_c_e": [2.56, 2.56, 2.56]}, "Ba": {"mean_bond_A": 2.801, "shortest_bond_A": 2.773, "coordination": 12.0, "largest_shift_A": 0.04, "mean_PBEsol_born_charge_along_a_b_c_e": [2.75, 2.75, 2.75]}, "Ti": {"mean_bond_A": 1.95, "shortest_bond_A": 1.9, "coordination": 5.9, "largest_shift_A": 0.09, "mean_PBEsol_born_charge_along_a_b_c_e": [7.08, 7.08, 7.08]}, "O": {"largest_shift_A": 0.04, "mean_PBEsol_born_charge_along_a_b_c_e": [-3.22, -3.22, -3.22]}}, "framework's_bonds": {"ideal": 48, "lost": 0, "new": 0}, "valence_edge": {"over_the_mean_potential_at_the_oxygen_cores_eV": 122.21, "elements'_shares": {"O": 0.99}}, "conduction_edge": {"over_the_mean_potential_at_the_oxygen_cores_eV": 124.57, "elements'_shares": {"Ti": 0.93}}}, "changes": {"from": "perovskite SrTiO₃, stress-free", "1000 over the mean static permittivity": {"r²SCAN+rVV10": 1.5, "PBEsol": 1.2, "LDA": -0.7, "methods_agree_on_the_sign": "no"}, "the permittivity between fields of ±1 MV/cm along the most polarisable axis": {"r²SCAN+rVV10": 14.0, "PBEsol": 2.0, "LDA": 31.0, "methods_agree_on_the_sign": "too close to tell"}, "the gap, in eV": {"r²SCAN+rVV10": -0.02, "PBEsol": -0.06, "LDA": -0.07, "HSE06": -0.02, "dielectric-dependent hybrid": -0.03, "methods_agree_on_the_sign": "too close to tell"}}, "r²SCAN+rVV10_structure": {"cell_A": [[7.822, -0.003, 0.003], [-0.003, 7.822, -0.003], [0.003, -0.003, 7.822]], "fractional_positions": {"Sr": "0.9974 0.0026 0.9975; 0.9974 0.5023 0.9977; 0.9974 0.5025 0.4974; 0.4977 0.0026 0.9977; 0.4975 0.0026 0.4974; 0.4978 0.5022 0.9978; 0.4977 0.5023 0.4974", "Ba": "0.9988 0.0012 0.4988", "Ti": "0.2476 0.2550 0.2450; 0.2476 0.2553 0.7476; 0.2476 0.7524 0.2447; 0.2475 0.7525 0.7475; 0.7452 0.2548 0.2452; 0.7450 0.2550 0.7476; 0.7450 0.7524 0.2450; 0.7447 0.7524 0.7476", "O": "0.2534 0.2490 0.0019; 0.0022 0.2517 0.2483; 0.2552 0.9977 0.2488; 0.2552 0.2512 0.5023; 0.0023 0.2512 0.7552; 0.2548 0.9977 0.7548; 0.2534 0.7466 0.0019; 0.0023 0.7448 0.2488; 0.2534 0.4981 0.2510; 0.2548 0.7452 0.5023; 0.0023 0.7452 0.7548; 0.2534 0.4981 0.7534; 0.7509 0.2491 0.0019; 0.5019 0.2491 0.2509; 0.7483 0.9978 0.2483; 0.7483 0.2517 0.5022; 0.5019 0.2490 0.7534; 0.7488 0.9977 0.7552; 0.7510 0.7466 0.0019; 0.5019 0.7466 0.2510; 0.7509 0.4981 0.2509; 0.7488 0.7448 0.5023; 0.5019 0.7466 0.7534; 0.7510 0.4981 0.7534"}}, "notes_on_the_results": {"doubts": ["In PBEsol and the LDA a vibration that carries a dipole is so soft that the static permittivity along c (the most polarisable axis in PBEsol) is uncertain by more than 20%.", "The functionals differ more than twofold on the static permittivity along c (the most polarisable axis in PBEsol).", "The functionals differ more than twofold on the polarisation of its ions' shifts, so their static permittivities are for different states.", "In r²SCAN+rVV10, PBEsol and the LDA a field of 1 MV/cm seems to switch the cell to another polarisation or form, which may even lie slightly lower, so the permittivity between the fields includes that jump, and may not be reversible.", "In r²SCAN+rVV10, PBEsol and the LDA the cell is polar, so its permittivity may be a frozen ferroelectric's, and far from that at room temperature.", "In PBEsol a vibration is so flat that the space group, and the directions of any tilts or polarisation, aren't settled."]}, "run_times": ["a search with the learned potential PET-MAD, 3 runs (20 to 40 atoms): 81 to 195 s each on 16 vCPUs (AMD EPYC).", "PBEsol relaxation in VASP, 2 runs (40 atoms): 456 to 1,145 s each on 32 vCPUs (AMD EPYC).", "PBEsol forces on displaced atoms in VASP, 5 runs (40 atoms): 1,690 to 2,338 s each on 32 vCPUs (AMD EPYC, Intel Xeon).", "r²SCAN+rVV10 relaxation in VASP, 2 runs (40 atoms): 1,223 to 1,833 s each on 32 vCPUs (AMD EPYC, Intel Xeon).", "PBEsol permittivity and Born charges by perturbation theory in VASP, 2 runs (40 atoms): 2,712 to 2,871 s each on 32 vCPUs (AMD EPYC, Intel Xeon).", "r²SCAN+rVV10 forces on displaced atoms in VASP, 2 runs (40 atoms): 1,025 to 1,099 s each on 32 vCPUs (AMD EPYC, Intel Xeon).", "r²SCAN+rVV10 relaxation under constant forces in VASP, 5 runs (40 atoms): 1,266 to 1,897 s each on 32 vCPUs (AMD EPYC).", "r²SCAN+rVV10 levels on a fine mesh in VASP (40 atoms): 632 s on 32 vCPUs (AMD EPYC).", "PBEsol relaxation under constant forces in VASP, 4 runs (40 atoms): 105 to 1,271 s each on 32 vCPUs (AMD EPYC, Intel Xeon).", "PBEsol levels on a fine mesh in VASP, 2 runs (40 atoms): 512 to 545 s each on 32 vCPUs (AMD EPYC).", "LDA relaxation in VASP, 3 runs (40 atoms): 340 to 1,221 s each on 32 vCPUs (AMD EPYC, Intel Xeon).", "LDA forces on displaced atoms in VASP, 5 runs (40 atoms): 363 to 1,709 s each on 32 vCPUs (AMD EPYC, Intel Xeon).", "LDA permittivity and Born charges by perturbation theory in VASP (40 atoms): 2,397 s on 32 vCPUs (Intel Xeon).", "LDA relaxation under constant forces in VASP, 2 runs (40 atoms): 443 to 620 s each on 32 vCPUs (AMD EPYC, Intel Xeon).", "LDA levels on a fine mesh in VASP (40 atoms): 768 s on 32 vCPUs (AMD EPYC).", "HSE06 single point in VASP, 3 runs (20 to 40 atoms): 371 to 926 s each on 32 vCPUs (AMD EPYC).", "dielectric-dependent hybrid single point in VASP (40 atoms): 1,137 s on 32 vCPUs (AMD EPYC).", "PBEsol relaxation in VASP, 6 runs (20 atoms): 125 to 316 s each on 16 vCPUs (AMD EPYC, Intel Xeon).", "PBEsol forces on displaced atoms in VASP, 4 runs (20 atoms): 767 to 1,289 s each on 16 vCPUs (AMD EPYC).", "r²SCAN+rVV10 relaxation in VASP, 3 runs (20 atoms): 293 to 1,237 s each on 16 vCPUs (AMD EPYC).", "PBEsol permittivity and Born charges by perturbation theory in VASP, 2 runs (20 atoms): 1,120 to 1,308 s each on 16 vCPUs (AMD EPYC, Intel Xeon).", "r²SCAN+rVV10 forces on displaced atoms in VASP, 5 runs (20 atoms): 593 to 859 s each on 16 vCPUs (AMD EPYC).", "LDA relaxation in VASP, 2 runs (20 atoms): 174 to 856 s each on 16 vCPUs (AMD EPYC, Intel Xeon).", "LDA forces on displaced atoms in VASP, 3 runs (20 atoms): 135 to 547 s each on 16 vCPUs (AMD EPYC).", "PBEsol levels on a fine mesh in VASP, 2 runs (20 atoms): 176 to 291 s each on 16 vCPUs (AMD EPYC)."]}